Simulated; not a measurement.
{"formula": "Zr3NiGe3", "space_group": "C2/m", "property": "Bader charges", "method": {"name": "r²SCAN, with Bader's analysis of the density", "program": "our DFT code", "known_error": "In our tests on over 100 crystals, our DFT code's and VASP's mean charges of an element differed by 0.01 e in the median, and by about 0.3 e at most, in perchlorates, where our DFT code's match a calculation with all the electrons."}, "notes": ["Sites are numbered by element in the order of the structure's list, and are given only where an element's atoms differ by 0.05 e or more.", "A Bader charge is not an oxidation state: in a salt it's usually smaller, and in an alloy it also counts how the atoms share the space.", "Our own script averages the atoms' charges, and gives any maximum of the density on a bond between two like atoms of a non-metal or metalloid to those atoms.", "Electrons between the atoms, as in an electride, count as an atom's unless the density has a maximum there."], "structure": {"cell": {"a": 9.988, "b": 3.919, "c": 13.244, "beta": 109.87}, "sites": [["Zr", "4i", 0.0212, 0, 0.3799], ["Zr", "4i", 0.1027, 0, 0.9198], ["Zr", "4i", 0.243, 0, 0.229], ["Ni", "4i", 0.2635, 0, 0.6093], ["Ge", "4i", 0.3566, 0, 0.458], ["Ge", "4i", 0.3769, 0, 0.9245], ["Ge", "4i", 0.4749, 0, 0.7639]], "relaxed_in": "r²SCAN", "starting_structure": "a calculated one from the Alexandria database"}, "values": {"mean_charges_e": {"Zr": 1.41, "Ni": -0.71, "Ge": -1.17}, "charges_of_unlike_sites_e": {"Zr1": 1.49, "Zr2": 1.35, "Zr3": 1.39, "Ge1": -0.76, "Ge2": -1.38, "Ge3": -1.38}, "mean_basin_volumes_Å3": {"Zr": 15.3, "Ni": 14.4, "Ge": 20.6}}, "ground_state": {"method": "r²SCAN", "program": "our DFT code", "energy_above_hull_meV_per_atom": 10, "magnetic_order": "none"}, "run_times": {"this_property": ["Our DFT code, r²SCAN single point with Bader charges (14 atoms, 441 k-points): 27 s on 16 vCPUs (AMD EPYC)."]}}